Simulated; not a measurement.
{"formula": "SeBr2Cl3F6", "space_group": "C2/m", "property": "optical response and colour of a metal", "method": {"name": "r²SCAN+rVV10", "program": "dft", "known_error": "In our tests on 21 metals, its reflectance near 633 nm missed the measured one by 4 percentage points in the median, but by 19 to 28 in copper, TiN and AuAl₂, and in an earlier test by 38 in VN."}, "notes": ["The spectrum is that of independent particles, without local fields or spin–orbit coupling. The free electrons' damping isn't calculated, but taken as 0.1 eV. The transitions between bands are smeared by 0.1 eV, and their lifetimes, which would smooth peaks and dips, are left out.", "A reflectance is a flat surface's at normal incidence, and the colour is that of its mirror reflection in daylight. They and ε are means over polarisations. The film is free-standing and has that mean ε, and the sunlight is AM1.5G. The sphere is far smaller than the wavelength, and a value for a range is a mean over photon energy. The dip is the lowest clear local minimum from 390 to 750 nm, and its place is only rough.", "Local fields would change ε most for light polarised perpendicular to its layers.", "The lowest plasmon is taken as the first energy at which ε₁ rises through zero with an ε₂ under 2, or under 5 if that zero is sharp. The strongest peak of energy loss can lie far higher."], "caution": "The crystal's structure or ground state is in some doubt; see the notes after the results.", "values": {"unscreened_plasma_energy_of_free_electrons_eV": 2.98, "least_unscreened_plasma_energy_over_polarisations_eV": 0.02, "polarisation_of_plasmon_and_onset": "in the direction in which the crystal conducts best", "lowest_plasmon_eV": 1.11, "interband_onset_eV": 1.11, "width_of_clear_window_above_plasmon_eV": 0.01, "reflectance_percent": {"450 nm": 28, "550 nm": 29, "633 nm": 32, "650 nm": 34}, "permittivity_at_633_nm": {"ε1": -2.2, "ε2": 2.9}, "dip_in_reflectance": {"wavelength_nm": 500, "reflectance_percent": 22}, "interband_ε2": {"0.5 eV": 0.0, "0.75 eV": 0.0, "1 eV": 0.04, "1.25 eV": 3.3, "1.5 eV": 10, "2 eV": 2.5, "3 eV": 2.1, "5 eV": 0.52}, "plasmonic_quality_−ε1/ε2_at_633_nm": 0.76, "colour_CIELAB": {"L*": 60, "a*": 5, "b*": 3, "C*": 5}, "sunlight_absorbed_by_an_opaque_piece_percent": 69, "daylight_through_a_10_nm_film_percent": 79, "width_of_hyperbolic_range_eV": 0.77, "absorption_of_a_small_sphere_in_water_um2_per_um3": {"400 to 700 nm": 25, "700 to 1350 nm": 5.8}, "mean_interband_ε2_from_800_to_2500_nm": 2.4}, "structure": {"cell": {"a": 16.441, "b": 7.586, "c": 4.597, "beta": 111.11}, "sites": [["Se", "2a", 0, 0, 0], ["Br", "4i", 0.3465, 0, 0.4942], ["Cl", "2d", 0, 0.5, 0.5], ["Cl", "4f", 0.25, 0.25, 0.5], ["F", "4i", 0.0678, 0, 0.3804], ["F", "8j", 0.0624, 0.1588, 0.9226]], "relaxed_in": "r²SCAN+rVV10", "starting_structure": "a calculated one from the Alexandria database"}, "ground_state": {"method": "r²SCAN+rVV10", "program": "dft", "energy_above_hull_meV_per_atom": 106, "magnetic_order": "none"}, "notes_on_the_results": {"notes": ["The free electrons' plasma energy is 2.98 eV (4.6 along a, 2.4 along b and 0.0 perpendicular to the ab plane). The plasmon is given for light polarised in the direction in which the crystal conducts best. With the transitions between bands, the lowest plasmon lies at 1.11 eV, where that polarisation's ε₁ rises through zero and ε₂, with the free electrons' part, is 2.4. With such a loss a zero counts only if its width is under a fifth of its energy, and this one's width is 0.07 eV, which depends on the assumed damping.", "Up to 8 eV, the mean ε₂ of the transitions between bands has 6 peaks, of which the lowest in energy and the most prominent are 12 at 1.6 eV, 4.5 at 2.6 eV, 2.2 at 4.4 eV and 1.0 at 7.0 eV. For light polarised in the direction in which the crystal conducts best, the ε₂ of the transitions between bands first reaches 1 at 1.11 eV. It stays under 1 from the plasmon up to 1.11 eV, which is a clear window of 0.01 eV, less than the transitions are smeared by.", "At 633 nm, by axis, ε is −9.9 + 6.0i along a, 0.93 + 2.8i along b and 2.3 + 0.01i perpendicular to the ab plane. Depending on the polarisation, the reflectance runs from 4 to 74%, a contrast of 70 points.", "Between 0.5 and 5 eV, a small sphere of it in water absorbs with its most prominent peak at 4.48 eV, where its cross-section for each volume is 94 μm² per μm³ and ε is −2.5 + 1.6i for the polarisation that absorbs most. The sphere's plasmon needs ε₁ near −3.5 and a small ε₂.", "From 0.3 eV, the lowest energy that is looked at, to 1.07 eV the crystal is hyperbolic: ε₁ is negative for one polarisation and positive for another, and in both larger in size than ε₂. The loss matters least at 0.74 eV, where ε is −27 + 5.0i along a and 2.3 + 0.00i perpendicular to the ab plane. Its upper end is set by the negative ε₁, and just beyond it ε is −1.8 + 2.1i along a. The next widest such range is from 1.76 to 2.38 eV.", "The remaining notes are on the crystal's structure and ground state.", "In our runs, under 1% of the halogen-rich crystals that began from a measured structure were metals without moments. So the real crystal may distort, split its valences or take moments, and have a gap, though HSE06 seldom opened one in such a metal's own structure."]}, "run_times": {"this_property": ["r²SCAN+rVV10 single point with independent-particle optics (12 atoms, 240 k-points, 60-point k-mesh for the optics, 123 bands, k·p interpolation between the k-points): 16 s on 16 vCPUs (AMD EPYC)."]}}